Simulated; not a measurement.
{"formula": "MnN2Br2", "space_group": "C2/m", "property": "relaxed structure and formation energy", "method": {"name": "r²SCAN+rVV10", "program": "dft", "known_error": "On layered crystals in our tests, it missed measured formation enthalpies by 0.08 eV per atom and volumes by 1.9% on average. Its competing phases and elements may have used any of our builds. Put on one zero, their energies agreed within 0.13 meV per atom in nine of ten, but about one magnetic run in fifty ended in another state."}, "notes": ["A learned potential took the relaxation's first steps, and DFT finished it. No distortion of lower symmetry was looked for, except any that an order of spins or orbitals brings, so the crystal may be unstable against one.", "The hull is built from a list of measured and predicted phases of these elements, in the same method. Most of those were relaxed by a learned potential and then loosely by DFT, which in a few left the potential's cell as it was.", "In our tests the cohesive energies of 22 transition metals missed by 0.4 eV per atom on average, and a compound carries its elements' errors in proportion.", "Our list of phases has no other structure of this formula, so none was compared.", "Its gap is called direct or indirect in the zone of the magnetic cell, which is 4 times as large as the crystal's primitive cell and folds its bands.", "Without a U, the gap in r²SCAN+rVV10 of a compound with moments on an open d shell can be several times too narrow.", "r²SCAN+rVV10 can choose the wrong magnetic order, or give one to a crystal that really has none."], "caution": "Some of these results are doubtful; see the notes after them.", "values": {"formation_energy_eV_per_atom": -0.743, "energy_above_hull_meV_per_atom": 7, "cohesive_energy_eV_per_atom": 3.95, "band_gap_eV": 3.08, "gap_is_direct": false, "least_direct_gap_eV": 3.1, "density_g_per_cm3": 3.33, "volume_Å3_per_atom": 24.22, "magnetic_order": "antiferromagnetic", "kind_of_order_is_decided_in_this_method": true, "net_moment_μB_per_formula_unit": 0.0, "dimensions_of_bonding": 2, "is_polar": false, "nearest_neighbours_Å": {"N–N": 1.09, "Mn–Br": 2.68}, "neighbours": {"Mn": "6 Br at 2.68 Å [MnBr₆ octahedron]", "N": "1 N at 1.09 Å", "Br": "3 Mn at 2.68 Å"}, "shortest_distances_of_other_pairs_Å": {"Mn–Mn": 3.83}, "lowest_mixture_of_other_formulas": [{"formula": "MnBr2", "space_group": "P-3m1", "share_of_atoms": 0.6, "formation_energy_eV_per_atom": -1.219, "structure_is_from": "the Materials Project"}, {"formula": "N2", "space_group": "P4_2/mnm", "share_of_atoms": 0.4, "formation_energy_eV_per_atom": -0.047, "structure_is_from": "the Materials Project"}], "energy_above_that_mixture_meV_per_atom": 7}, "structure": {"cell": {"a": 6.638, "b": 3.826, "c": 9.622, "beta": 97.59}, "sites": [["Mn", "2a", 0, 0, 0], ["N", "4i", 0.0554, 0, 0.4627], ["Br", "4i", 0.3631, 0, 0.1588]], "relaxed_in": "r²SCAN+rVV10", "before_relaxation": {"source": "a calculated one from the Alexandria database", "space_group": "C2/m", "cell": {"a": 6.754, "b": 3.889, "c": 10.905, "beta": 93.92}, "sites": [["Mn", "2a", 0, 0, 0], ["N", "4i", 0.0484, 0, 0.4607], ["Br", "4i", 0.3484, 0, 0.1385]]}}, "notes_on_the_results": {"notes": ["Through its 6 Br, Mn shares edges with 6 Mn. That count leaves out N.", "The strongest bonds, judged by their lengths, form layers and separate N₂ groups, and the shortest contact between those is N–N at 3.22 Å. That joins two of one kind of part, and not parts of different kinds.", "The formation energy is relative to antiferromagnetic δ-Mn (lower in r²SCAN+rVV10 than its usual form), N₂ molecules and solid Br₂.", "In rougher runs, whose k-points may differ, another magnetic order lies only 0.7 meV per Mn above the one that is given, and has a gap in r²SCAN+rVV10 that is about 0.3 eV narrower.", "In its magnetic order, a distortion shifts atoms by up to 0.01 Å, which is averaged out in the structure that is given."]}, "run_times": {"relaxation_and_ground_state": ["The learned potential PET-OMat, first guess at the structure, which DFT may not use (5 atoms): 7 s on 4 vCPUs (Intel Xeon).", "r²SCAN+rVV10 single point, 15 runs (spin-polarised): from 4 s (5 atoms, 48 k-points, light settings) to 21 s (20 atoms, 12 k-points, light settings) on 4 vCPUs (Intel Xeon), summing to 2.0 min.", "r²SCAN+rVV10 single point, 3 runs (10 atoms, 120 k-points, spin-polarised, light settings): 5 to 11 s each on 16 vCPUs (Intel Xeon), summing to 22 s.", "r²SCAN+rVV10 relaxation, 7 runs (spin-polarised): from 3 s (10 atoms, 36 k-points, 2 steps) to 25 s (20 atoms, 96 k-points, 5 steps) on 16 vCPUs, summing to 92 s.", "r²SCAN+rVV10 relaxation (5 atoms, 72 k-points, spin-polarised, 2 steps): 11 s on 4 vCPUs (Intel Xeon).", "r²SCAN+rVV10 single point with band energies, 3 runs (20 atoms, 96 k-points, spin-polarised): from 29 s (bands at 30 k-points) to 47 s (bands at 73 k-points) on 16 vCPUs (Intel Xeon), summing to 1.8 min.", "Together these used 69 vCPU-minutes."]}}